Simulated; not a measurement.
{"material": "amorphous SiO₂/largely crystalline HfO₂ with an oxide layer of 50% Ba and 50% Tl", "family": "dipole layers between amorphous silica and largely crystalline hafnia", "design": {"dopant": "Tl", "codopant": "Ba", "share": 50}, "added_cations_1e14_per_cm2": {"Ba": 3.63, "Tl": 3.63}, "method": "Learned potentials made this structure. NEP89 quenched the two films, and PET-MAD relaxed them, and then, with every mass set to 25 u, melted the middle of the stack at 5000 K, held it at 3200 K for 4.5 ps, cooled it to 1400 K in 9 ps and then to 100 K, and relaxed it. r²SCAN at 500 eV (PAW, Γ point, dipole correction) then relaxed it for up to 12 steps, towards 0.12 eV/Å. Atoms tagged 0 stayed where the potentials put them, and those tagged 2 moved as one body. The undoped stacks' and crystalline oxides' values were calculated beforehand in the DFT code, with the same PAW files. A threshold shift is the vacuum step of a blank, which is the same stack with a layer of HfO₂, less this stack's.", "check_against_measurements": "This method missed its check: for six elements, differences between mean shifts were 0.32 V off, where 0.25 was allowed and predicting no change gives 0.44. That supports a large change's direction, and not its size. The other quantities are unchecked. No measured shift was compared for Ba. No measured shift was compared for Tl.", "limits": "There is no silicon channel, gate metal or fixed charge, and the layer was put at the interface by hand. The potentials have no explicit long-range electrostatics. PET-MAD's energies favour large dipoles more than r²SCAN's do, so it probably exaggerates differences between layers. The slab's free faces can set its gap. The melt's height is fixed by an assumed volume for each oxide, which the added thickness mostly repeats.", "note": "This is one small glass. Its step scatters from glass to glass by 0.6 to 1.2 V, depending on the layer, so only the mean of many is a prediction. A state's shares are as the DFT code divides it among the atoms, and another division would give other shares.", "zero_of_the_shifts": "The blank only adds HfO₂ to HfO₂, which should shift nothing, yet its vacuum step lies 0.26 ± 0.05 V from that of the stack with no layer, for an unknown cause. So the zero of these shifts is unsure by about that much, and those from the blank were mostly more negative than the measured ones.", "threshold_shift_of_all_cells_V": {"mean": -1.198, "standard_error": 0.087, "cells": 123, "mean_from_the_stack_with_no_layer": -0.944}, "r2SCAN": {"vacuum_step_hafnia_less_silica_eV": -1.033, "slab_gap_eV": 3.493, "highest_filled_state_shares": {"O": 0.65, "Si": 0.01, "Hf": 0.03, "Tl": 0.3, "Ba": 0.01}, "lowest_empty_state_shares": {"O": 0.28, "Si": 0.01, "Hf": 0.01, "Tl": 0.65, "Ba": 0.04}, "threshold_shift_V": -0.243, "largest_force_left_eV_per_angstrom": 0.097, "dopants": {"Ba": {"effective_coordination_number": 5.13, "oxygen_bond_angstrom": 2.651, "share_of_its_oxygens_on_Si": 0.71, "share_of_its_oxygens_on_Hf": 0.41}, "Tl": {"effective_coordination_number": 3.4, "oxygen_bond_angstrom": 2.594, "share_of_its_oxygens_on_Si": 0.73, "share_of_its_oxygens_on_Hf": 0.4}}, "Si_O_Si_bridges": 43, "oxygens_on_one_Si": 10, "O_O_bonds": 0}, "structure_from_the_learned_potentials": {"cell_angstrom": [10.5, 10.5, 29.0], "elements": "O O O O O O Si O Si Si Si O O O O O Si Si Si O O O O O O Si Si Si O O O Si O O O O Si O O O O Si O O O O Si Si O O Si Si O O Si O O O O O Si Si Si Si O O O Si O O O Si O O Hf O O Hf Hf Hf O O O Hf O O O O Hf O O O Hf O O Hf O O O O Hf O Hf O O Hf O O O O O O Hf Hf Hf O Hf Hf O O O Hf Hf O Hf O O O Hf O Hf O O O O O O O O Hf Hf O O Hf Tl Ba O Ba O O Tl O Tl Ba Tl Ba O O", "tags": "01000110010010111010110110011101111010000110111101110000110000011010101022221112112112212212212122211122122221112211111112221112121121212122221111111111111111", "positions_angstrom": [[2.609, 7.785, 8.275], [5.583, 6.983, 11.004], [5.663, 5.964, 8.492], [4.306, 8.141, 6.327], [8.296, 1.01, 6.164], [6.776, 9.39, 10.16], [6.562, 3.607, 12.819], [8.242, 5.737, 7.487], [5.286, 4.387, 8.426], [9.106, 3.253, 11.634], [10.488, 8.053, 6.441], [6.395, 3.799, 7.417], [2.586, 3.546, 12.51], [2.153, 3.563, 5.707], [5.274, 4.192, 10.048], [1.538, 9.963, 8.873], [2.144, 4.895, 11.725], [8.825, 5.439, 6.001], [1.333, 8.36, 9.023], [3.838, 4.085, 7.764], [5.191, 0.845, 10.569], [9.897, 10.06, 13.48], [0.274, 1.742, 5.997], [5.507, 4.833, 12.573], [5.579, 10.0, 12.983], [6.728, 1.001, 6.494], [0.624, 3.317, 6.241], [2.05, 1.426, 16.155], [7.767, 7.032, 9.72], [10.279, 10.454, 10.734], [6.477, 1.127, 8.122], [5.886, 0.042, 9.342], [1.445, 5.962, 12.693], [5.873, 2.151, 12.788], [3.463, 5.684, 11.186], [6.797, 8.0, 7.511], [0.611, 3.409, 9.396], [1.538, 8.068, 5.923], [9.853, 0.628, 8.192], [2.889, 5.972, 6.252], [6.051, 10.086, 6.07], [10.171, 0.519, 12.258], [1.217, 1.928, 9.604], [4.785, 4.361, 5.347], [3.545, 1.099, 12.702], [1.399, 4.516, 10.291], [2.342, 2.07, 13.113], [0.45, 0.519, 9.375], [9.567, 6.902, 5.703], [9.615, 3.408, 10.058], [5.109, 0.809, 12.244], [6.953, 7.921, 10.913], [9.976, 4.324, 5.671], [4.895, 9.647, 8.392], [7.15, 6.618, 8.304], [6.222, 2.207, 5.51], [0.543, 0.781, 16.234], [1.236, 7.895, 10.517], [7.487, 4.775, 5.238], [0.604, 3.731, 7.796], [3.409, 4.463, 6.23], [5.507, 8.925, 7.073], [6.265, 3.812, 5.796], [5.047, 5.437, 11.135], [1.011, 1.406, 12.551], [0.049, 7.833, 8.093], [9.898, 4.185, 12.634], [2.859, 7.511, 6.692], [9.008, 1.693, 12.15], [9.984, 9.557, 6.092], [7.854, 7.726, 12.197], [9.77, 0.587, 6.585], [8.857, 3.64, 21.748], [1.864, 8.891, 21.755], [7.107, 10.305, 22.233], [3.607, 1.245, 23.762], [0.151, 4.79, 20.033], [3.699, 0.753, 18.407], [1.877, 3.43, 19.61], [5.359, 2.392, 23.336], [10.391, 7.587, 19.33], [5.337, 2.028, 18.079], [3.613, 8.936, 23.713], [0.039, 0.786, 18.342], [7.065, 4.794, 20.051], [1.86, 6.169, 21.945], [7.11, 6.496, 23.757], [7.168, 2.316, 19.755], [7.109, 5.055, 22.232], [1.86, 3.641, 21.751], [5.266, 4.767, 18.062], [5.362, 3.638, 21.749], [3.608, 10.304, 22.237], [7.258, 7.56, 19.397], [8.859, 8.889, 21.751], [6.908, 6.071, 18.046], [0.111, 6.495, 23.76], [5.358, 0.918, 21.948], [7.11, 1.246, 23.758], [8.896, 10.04, 18.1], [0.267, 6.002, 18.076], [7.184, 6.81, 16.303], [8.858, 2.392, 23.333], [3.61, 3.687, 23.707], [3.615, 4.78, 20.123], [1.861, 7.64, 23.337], [1.86, 0.919, 21.947], [0.109, 1.247, 23.76], [3.611, 6.494, 23.758], [8.822, 5.081, 18.128], [0.076, 6.266, 16.155], [3.548, 2.256, 19.819], [0.109, 10.306, 22.236], [3.61, 5.055, 22.231], [8.818, 8.816, 19.693], [5.124, 7.314, 18.034], [5.407, 3.408, 19.628], [3.591, 6.114, 18.583], [8.903, 2.122, 17.927], [3.664, 10.004, 20.075], [2.08, 2.179, 17.64], [5.36, 7.641, 23.333], [1.859, 2.392, 23.335], [0.108, 8.937, 23.711], [5.361, 8.653, 19.615], [6.969, 0.767, 16.242], [0.068, 10.041, 20.119], [8.859, 0.916, 21.945], [1.826, 8.655, 19.617], [5.358, 8.889, 21.748], [7.123, 0.874, 18.22], [7.084, 10.047, 20.076], [5.36, 6.167, 21.943], [1.946, 4.795, 18.094], [7.107, 8.938, 23.708], [3.368, 0.49, 16.272], [7.109, 3.689, 23.709], [2.018, 7.313, 18.045], [0.106, 3.688, 23.706], [0.109, 5.056, 22.233], [8.86, 7.641, 23.336], [8.86, 6.168, 21.945], [0.202, 2.276, 19.688], [8.846, 3.555, 19.542], [2.917, 8.158, 12.206], [8.585, 6.088, 14.404], [5.366, 9.995, 18.118], [9.861, 6.409, 11.052], [7.291, 3.787, 14.236], [1.829, 10.152, 18.318], [0.886, 8.9, 15.15], [7.566, 3.76, 11.541], [5.18, 2.981, 15.719], [8.847, 1.712, 14.962], [2.133, 5.402, 15.059], [5.691, 9.241, 15.434], [3.585, 7.511, 20.033], [2.162, 2.285, 14.754]]}, "structure_after_r2SCAN": {"cell_angstrom": [10.5, 10.5, 29.0], "elements": "O O O O O O Si O Si Si Si O O O O O Si Si Si O O O O O O Si Si Si O O O Si O O O O Si O O O O Si O O O O Si Si O O Si Si O O Si O O O O O Si Si Si Si O O O Si O O O Si O O Hf O O Hf Hf Hf O O O Hf O O O O Hf O O O Hf O O Hf O O O O Hf O Hf O O Hf O O O O O O Hf Hf Hf O Hf Hf O O O Hf Hf O Hf O O O Hf O Hf O O O O O O O O Hf Hf O O Hf Tl Ba O Ba O O Tl O Tl Ba Tl Ba O O", "tags": "01000110010010111010110110011101111010000110111101110000110000011010101022221112112112212212212122211122122221112211111112221112121121212122221111111111111111", "positions_angstrom": [[2.609, 7.785, 8.275], [5.535, 7.049, 10.965], [5.663, 5.964, 8.492], [4.306, 8.141, 6.327], [8.296, 1.01, 6.164], [6.774, 9.435, 10.146], [6.46, 3.66, 12.717], [8.242, 5.737, 7.487], [5.286, 4.387, 8.426], [8.991, 3.288, 11.508], [10.488, 8.053, 6.441], [6.395, 3.799, 7.417], [2.556, 3.558, 12.323], [2.153, 3.563, 5.707], [5.213, 4.215, 10.043], [1.554, 9.99, 8.841], [2.101, 4.944, 11.636], [8.825, 5.439, 6.001], [1.338, 8.388, 9.004], [3.838, 4.085, 7.764], [5.123, 0.902, 10.471], [9.699, 10.137, 13.384], [0.274, 1.742, 5.997], [5.428, 4.916, 12.527], [5.474, 10.037, 12.82], [6.728, 1.001, 6.494], [0.624, 3.317, 6.241], [2.009, 1.449, 15.922], [7.736, 7.053, 9.721], [10.254, 10.437, 10.689], [6.477, 1.127, 8.122], [5.877, 0.063, 9.317], [1.379, 5.96, 12.634], [5.727, 2.225, 12.673], [3.4, 5.762, 11.097], [6.797, 8.0, 7.511], [0.559, 3.427, 9.38], [1.538, 8.068, 5.923], [9.853, 0.628, 8.192], [2.889, 5.972, 6.252], [6.051, 10.086, 6.07], [10.039, 0.574, 12.162], [1.177, 1.955, 9.635], [4.785, 4.361, 5.347], [3.409, 1.101, 12.53], [1.324, 4.584, 10.222], [2.248, 2.117, 12.964], [0.454, 0.53, 9.36], [9.567, 6.902, 5.703], [9.534, 3.448, 9.95], [4.996, 0.867, 12.128], [6.92, 7.967, 10.895], [9.976, 4.324, 5.671], [4.895, 9.647, 8.392], [7.15, 6.618, 8.304], [6.222, 2.207, 5.51], [0.524, 0.76, 15.96], [1.244, 7.951, 10.51], [7.487, 4.775, 5.238], [0.604, 3.731, 7.796], [3.409, 4.463, 6.23], [5.507, 8.925, 7.073], [6.265, 3.812, 5.796], [4.984, 5.503, 11.081], [0.866, 1.462, 12.511], [0.049, 7.833, 8.093], [9.809, 4.178, 12.521], [2.859, 7.511, 6.692], [8.874, 1.72, 11.969], [9.984, 9.557, 6.092], [7.819, 7.757, 12.178], [9.77, 0.587, 6.585], [8.824, 3.62, 21.432], [1.831, 8.871, 21.439], [7.075, 10.284, 21.918], [3.575, 1.225, 23.446], [0.12, 4.777, 19.714], [3.678, 0.729, 18.123], [1.853, 3.401, 19.31], [5.326, 2.372, 23.02], [10.349, 7.575, 19.002], [5.304, 2.005, 17.808], [3.58, 8.916, 23.397], [0.013, 0.77, 18.074], [7.034, 4.788, 19.743], [1.828, 6.149, 21.63], [7.077, 6.475, 23.442], [7.144, 2.312, 19.452], [7.076, 5.034, 21.916], [1.827, 3.621, 21.435], [5.253, 4.747, 17.752], [5.33, 3.618, 21.433], [3.576, 10.284, 21.921], [7.226, 7.545, 19.12], [8.826, 8.869, 21.436], [6.89, 6.059, 17.776], [0.078, 6.475, 23.444], [5.325, 0.897, 21.632], [7.077, 1.226, 23.442], [8.87, 10.024, 17.789], [0.251, 5.959, 17.799], [7.246, 6.879, 16.086], [8.826, 2.372, 23.017], [3.578, 3.667, 23.391], [3.592, 4.761, 19.808], [1.829, 7.62, 23.022], [1.827, 0.899, 21.631], [0.076, 1.227, 23.444], [3.578, 6.473, 23.442], [8.792, 5.039, 17.812], [0.123, 6.118, 15.864], [3.516, 2.23, 19.534], [0.077, 10.286, 21.92], [3.577, 5.034, 21.916], [8.787, 8.798, 19.382], [5.108, 7.296, 17.733], [5.374, 3.398, 19.325], [3.568, 6.093, 18.267], [8.893, 2.111, 17.637], [3.638, 9.975, 19.764], [1.998, 2.16, 17.416], [5.327, 7.621, 23.018], [1.827, 2.372, 23.02], [0.076, 8.917, 23.395], [5.332, 8.629, 19.306], [6.956, 0.798, 15.969], [0.032, 10.021, 19.81], [8.826, 0.896, 21.629], [1.792, 8.624, 19.306], [5.325, 8.869, 21.433], [7.094, 0.86, 17.933], [7.054, 10.034, 19.763], [5.327, 6.146, 21.627], [1.93, 4.762, 17.793], [7.074, 8.918, 23.392], [3.335, 0.531, 16.004], [7.077, 3.668, 23.394], [1.984, 7.284, 17.747], [0.074, 3.668, 23.391], [0.076, 5.036, 21.917], [8.827, 7.621, 23.021], [8.828, 6.148, 21.63], [0.166, 2.256, 19.422], [8.821, 3.531, 19.237], [2.967, 8.247, 12.14], [8.628, 6.045, 14.234], [5.343, 9.974, 17.811], [9.853, 6.47, 10.975], [7.214, 3.823, 14.118], [1.802, 10.122, 18.023], [0.741, 8.993, 14.82], [7.46, 3.82, 11.435], [5.064, 2.984, 15.49], [8.849, 1.905, 14.846], [2.296, 5.713, 14.915], [5.793, 9.164, 15.199], [3.558, 7.486, 19.72], [2.113, 2.394, 14.589]]}, "run_times": ["melt and quench of 2 cells with the learned potential PET-MAD, 64 runs (158 atoms): 1,939 to 5,186 s each on 4 vCPUs (AMD EPYC, Intel Xeon).", "r²SCAN relaxation, 123 runs (158 atoms): 122 to 1,612 s each on 16 vCPUs (AMD EPYC, Intel Xeon).", "HSE06 single point, 4 runs (158 atoms): 371 to 1,193 s each on 16 vCPUs (AMD EPYC, Intel Xeon)."]}